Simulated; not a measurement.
{"formula": "Li2CdSnS4", "space_group": "Pmn2_1", "property": "point defect", "of": {"defect": "Sn vacancy"}, "method": {"name": "r²SCAN supercell at one k-point, searched from several starting structures in PBEsol, corrected for its size, and set against HSE06's band edges", "program": "VASP 6.6.1, with our DFT code for the band edges and the permittivity, and pydefect 0.10.1 for the correction"}, "notes": ["Charges from +2 to −4 were calculated, in a supercell of 48 atoms whose images lie 9.6 Å apart. There, at one mean-value k-point, away from Γ, VASP relaxed 50 defect structures with PBEsol, and then, with r²SCAN, the best at each charge that the defect held. A relaxation stops, often at its first step in the second functional, once it is predicted to gain under 4 meV more in the first or 8 meV in the second, and that gain is counted. One that runs out of steps may have up to 50 meV left. The size correction (after Kumagai and Oba) uses a static permittivity of 6.5 to 8.2 by axis.", "The remaining notes are on the crystal's structure and ground state.", "The gap in r²SCAN is typically 20 to 30% too narrow, by our tests."], "caution": "Some of these results are doubtful; see the notes after them.", "values": {"host_band_gap_eV": 3.07, "stable_charges": [2, 1, 0, -2], "further_charges_may_be_stable": true, "transition_levels": [{"charges": "+2/+1", "above_valence_band_eV": 1.44, "below_conduction_band_eV": 1.62}, {"charges": "+1/0", "above_valence_band_eV": 1.68, "below_conduction_band_eV": 1.39}, {"charges": "0/-2", "above_valence_band_eV": 2.44, "below_conduction_band_eV": 0.63}], "formation_energy_with_fermi_level_at_valence_band_top_eV": {"+2": -0.68, "+1": 0.77, "0": 2.44, "-1": 5.06, "-2": 7.33, "-3": 10.71, "-4": 13.93}, "formation_energy_with_fermi_level_in_mid_gap_eV": 2.3, "growth_for_these_energies": {"favours_the_defect": "most", "chemical_potentials_from_elements_at_0_K_eV": {"Sn": -1.97}, "in_equilibrium_with": ["elemental S", "solid CdS from the Materials Project", "solid Li₂S from the Materials Project"]}, "opposite_growth": {"chemical_potentials_from_elements_at_0_K_eV": {"Sn": 0.0}, "in_equilibrium_with": ["elemental Sn"], "adds_to_formation_energy_eV": 1.97}, "unpaired_electrons": {"+2": 0, "+1": 1, "0": 0, "-2": 0}}, "structure": {"cell": {"a": 8, "b": 6.988, "c": 6.536}, "sites": [["Li", "4b", 0.2482, 0.1684, 0], ["Cd", "2a", 0, 0.3419, 0.5], ["Sn", "2a", 0, 0.6698, 0.9977], ["S", "2a", 0, 0.3424, 0.1089], ["S", "2a", 0, 0.6847, 0.63], ["S", "4b", 0.2408, 0.8375, 0.1257]], "relaxed_in": "r²SCAN", "starting_structure": "a measured one from the Crystallography Open Database"}, "ground_state": {"method": "r²SCAN", "program": "our DFT code", "energy_above_hull_meV_per_atom": 0, "magnetic_order": "none"}, "notes_on_the_results": {"notes": ["Aligned by the mean electrostatic potential, HSE06's valence-band top lies 0.41 eV below r²SCAN's, and its conduction-band bottom 0.18 eV above r²SCAN's, whose gap is 2.48 eV with the supercell's settings. These values leave out spin–orbit coupling, which narrows the ground state's gap by 0.02 eV. Unless it is said below, a deep level stays put while those edges move, so its depth changes by that edge's shift.", "The level (0/−2) takes more than one electron at once (negative U), and there the charge −1 lies 0.17 eV higher.", "At a charge of −2, one S atom nearby moves 1.0 Å towards the site, and then has 1 S at 2.10 Å, 1 Li at 2.48 Å and 1 Cd at 2.53 Å, while 2 other S atoms move 0.9 to 1.0 Å. At a charge of 0, one S atom nearby moves 2.1 Å, into the empty site, and then has 2 S at 2.07 Å. At a charge of +1, with one unpaired electron and 82% of the atoms' spin on two S, one S atom nearby moves 2.5 Å, into the empty site, and then has 2 S at 2.08 Å. At a charge of +2, one S atom nearby moves 2.1 Å, into the empty site, and then has 2 S at 2.01 to 2.08 Å, while one other S atom moves 1.9 Å towards the site, and 4 atoms have between them formed 3 S–S bonds of 2.01 to 2.08 Å.", "At a charge of −4 it or the atoms near it can rearrange, but the best such structure that was found misses being stable by 0.47 eV where it comes nearest: its 4 nearest S (at first 2.40 Å away) move by up to 0.9 Å outwards and 0.1 Å inwards.", "At a charge of +2 the defect can capture an electron from the conduction-band bottom, which frees 1.62 eV. Its luminescence isn't settled, since with the atoms held the charge of +1 didn't stay on the defect, so these numbers are only for information. The atoms then rearrange, by 13.5 amu^½ Å in mass-weighted distance, and give 1.54 eV to phonons, so the emission peaks at 0.09 eV. Of that relaxation, 0.17 eV is the correction for the cell's size, mostly for the ions' polarisation beyond it. The motion and its forces are only those within the cell. An atom moves by 1.5 Å or more, so that distance is too long if a like site lies nearer. By the forces that set off that motion, the phonons' mean energy is 8 meV, and so the Huang–Rhys factor is 191. That makes the band 0.26 eV wide at half its height in the cold, and 0.67 eV at 300 K. The two states' parabolas cross 0.00 eV up, which is the classical barrier to capture without light. Any error in HSE06's gap passes into these energies.", "At a charge of −1 and −2 at least one starting structure didn't settle, or rearranged the whole cell, and is left out. At a charge of −2 or above, the vacancy's holes can bond the anions around it in many ways. So further starting structures brought those anions together, or moved one towards the empty site. The most promising new structures, if any, were also relaxed in r²SCAN, and count where it finds them clearly lower. A still lower one isn't ruled out.", "With the Fermi level at the conduction-band bottom, Li on Sn's site and a distant vacancy of Li together cost 1.5 eV less, so there this vacancy may turn into such a pair.", "With the Fermi level less than 0.34 eV above the valence-band top its energy is below zero, so it would form until it had pushed the Fermi level back.", "The size correction reaches 4.7 eV, so the energy at a charge of −3 and −4 is less sure. The charge +1 is stable by only 0.12 eV, which is within this method's error, so it may not be stable at all. Only the nearest neighbours are listed, so longer bonds may be left out. HSE06 often makes so wide a gap too narrow, by a few tenths of an eV or, in the widest, by over 2 eV, so levels may lie further from one edge or both than is given, and one just inside the true gap may be missed. The edges' error also passes into the formation energies of charged states, and of those with a shallow or localised carrier."], "on_the_method": {"known_error": "This sort of defect wasn't checked systematically, but donors' levels deeper than 0.1 eV were 0.4 eV from measured ones on average, and anion vacancies' 0.6 eV; formation energies were 0.5 eV off for Schottky and Frenkel pairs, nearly all in halides, and a like calculation of neutral oxygen vacancies was 0.8 eV off."}}, "run_times": {"this_property": ["Our DFT code, r²SCAN single point (16 atoms, 36 k-points): 12 s on 4 vCPUs (Intel Xeon 6975P-C).", "Our DFT code, HSE06 single point (16 atoms, 36 k-points): 82 s on 16 vCPUs (AMD EPYC).", "Our DFT code, r²SCAN single point with band energies (16 atoms, 54 k-points, bands at 4 k-points): 20 s on 4 vCPUs (AMD EPYC).", "Our DFT code, r²SCAN DFPT Γ-point phonons, permittivity and Born charges with their ground state (16 atoms, 48 k-points, further k-points of its own for the field's response): 93 s on 16 vCPUs (Intel Xeon).", "pydefect, finite-size charge corrections, 46 runs: 2 to 3 s each on 4 vCPUs, summing to 1.7 min.", "Its runs, timed or not, include those on the perfect crystal, and any on an element, but not those behind its hull of competing phases."]}}